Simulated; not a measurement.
{"film": "amorphous In–Ga–Zn oxide (In:Ga:Zn = 2:2:1)", "defect": "none", "method": "Plane-wave PAW DFT in VASP 6.6.1, with the potentials In_d, Ga_d_GW, Zn, O and H, at 450 eV, in a periodic amorphous cell of about 72 metal atoms, made self-consistent at the one k-point (¼, ¼, ¼). Each run begins with a rough one in PBEsol, which in a charged cell gives a BRMIX warning, as it starts from neutral atoms. Every run is a single point at a structure that r²SCAN relaxed in our DFT code, in a cell that a learned potential had quenched. r²SCAN and LAK are meta-GGAs, and HSE06 is a screened hybrid. A quadrupole coupling, as NMR sees it, is C_Q = eQV_zz/h, where V_zz is the largest principal value in size of the electric field gradient at the nucleus, with the atoms at rest and no spin. η is that tensor's asymmetry, from 0 to 1, and near 1 the sign of C_Q means little. Q is 2.85783 for ²H, −25.58 for ¹⁷O, 772 for ¹¹⁵In, 107 for ⁷¹Ga and 122 for ⁶⁷Zn, in mb (Pyykkö, Mol. Phys. 116, 1328, 2018), the last good to 8%. The cores are frozen, so their polarisation is left out. Semicore r²SCAN frees the s and p shells under the metals' d shells, with their _sv_GW potentials at 520 eV. In, Ga and Zn count as bonded to O within 2.65, 2.35 and 2.5 Å, and to H within 2.45, 2.2 and 2.25, and H to O within 1.3.", "film's_making": "The film is modelled by 8 cubic, periodic and stoichiometric cells of 168 atoms, with no surface and no hydrogen of their own. A learned potential cooled each from a melt, at 10 K/ps from 1,900 to 700 K, at no pressure. r²SCAN relaxed the cells to zero pressure, though a cube keeps a shear stress of about 1 GPa, and aged them: it put a vacancy (neutral, and +2) or a proton at each O, or a hydride beside each metal atom, relaxed, undid that and relaxed again, and kept any form that was over 0.04 eV lower with no O–O or metal–metal bond. A wider search can still find lower ones. A sputtered or ALD film isn't made so, and its structure may differ.", "known_errors": "Against PySCF's r²SCAN with all electrons in 11 small molecules, the gradients at In, Ga and Zn were on average 10 to 12% too small with the usual potentials, and 2 to 4% with semicore ones, which free the next s and p shells. With either they were about 4% too small at O, and 3% too large at H. In four cells of amorphous InGaZnO₄, semicore potentials raised In's by 10%, Ga's by 9% and Zn's by 4%. No value here is corrected for that. In five defects' cells with the usual potentials, a cutoff of 600 eV or four k-points moved an element's in r²SCAN by under 1% on average. No larger cell was tried, and no second code has repeated a film.", "lab_check": "Against seven measured couplings of Zn, Ga and O in crystalline oxides and hydroxides, r²SCAN's median miss was 20%, which misses our bar of 15%, LAK's 20% and HSE06's 18%. r²SCAN's were 20 to 26% too small at three Ga, 43% at the one Zn, and up to 17% too large at three O. With semicore potentials, which we tried afterwards, its median miss was 18%. We found none at In or H, or in a film.", "series": "Quadrupole couplings: perfect cells of amorphous In–Ga–Zn oxide (In:Ga:Zn = 2:2:1)", "cell": {"name": "cell 8", "atoms": "In28 Ga28 Zn14 O98", "side_Å": 12.98, "film's_density_g/cm³": 5.88}, "¹¹⁵In": {"columns": "the atom (and its neighbours), its shortest and longest bonds in Å, C_Q in MHz in r²SCAN, LAK, HSE06 and semicore r²SCAN, and η in r²SCAN", "rows": ["0 (6 O) 2.05 2.41 -251 -250 -267 -271 0.78", "1 (5 O) 2.11 2.18 -108 -106 -113 -122 0.74", "2 (6 O) 2.07 2.49 -283 -280 -299 -306 0.13", "3 (6 O) 2.08 2.61 -204 -203 -214 -213 0.89", "4 (5 O) 2.02 2.44 -339 -336 -360 -372 0.20", "5 (5 O) 2.10 2.26 194 193 204 219 0.61", "6 (6 O) 2.10 2.57 -173 -172 -183 -194 0.87", "7 (6 O) 2.07 2.61 -143 -141 -150 -149 0.69", "8 (6 O) 2.09 2.30 -193 -192 -202 -192 0.17", "9 (5 O) 2.05 2.15 214 214 226 243 0.93", "10 (5 O) 2.10 2.29 -201 -199 -213 -218 0.82", "11 (6 O) 2.13 2.59 171 167 181 200 0.15", "12 (6 O) 2.12 2.33 160 160 168 175 0.93", "13 (5 O) 2.05 2.25 215 213 228 244 0.93", "14 (4 O) 1.99 2.12 -343 -337 -366 -368 0.93", "15 (5 O) 2.04 2.15 148 145 154 170 0.50", "16 (6 O) 2.13 2.51 -138 -137 -146 -154 0.23", "17 (6 O) 2.10 2.41 -138 -136 -145 154 0.97", "18 (6 O) 2.05 2.47 217 215 227 221 0.90", "19 (6 O) 2.10 2.50 186 185 194 209 0.50", "20 (5 O) 2.11 2.30 263 260 279 290 0.78", "21 (5 O) 2.09 2.24 193 192 203 213 0.81", "22 (6 O) 2.10 2.25 128 127 133 144 0.30", "23 (6 O) 2.03 2.42 -319 -317 -335 -334 0.64", "24 (5 O) 2.08 2.15 -109 -110 -117 -123 0.35", "25 (6 O) 2.10 2.27 186 184 197 201 0.52", "26 (6 O) 2.04 2.50 -291 -289 -310 -322 0.55", "27 (6 O) 2.10 2.35 -133 -131 -139 -146 0.22"], "mean_size_of_C_Q_MHz": {"all": {"r²SCAN": 201, "LAK": 200, "HSE06": 213, "semicore r²SCAN": 220}, "the 10 with 5 O": {"r²SCAN": 198, "LAK": 197, "HSE06": 210, "semicore r²SCAN": 222}, "the 17 with 6 O": {"r²SCAN": 195, "LAK": 193, "HSE06": 205, "semicore r²SCAN": 211}}}, "⁷¹Ga": {"columns": "the atom (and its neighbours), its shortest and longest bonds in Å, C_Q in MHz in r²SCAN, LAK, HSE06 and semicore r²SCAN, and η in r²SCAN", "rows": ["28 (4 O) 1.80 1.90 21.6 21.7 22.5 23.2 0.34", "29 (4 O) 1.84 1.86 13.6 13.6 14.2 14.7 0.27", "30 (4 O) 1.83 1.93 12.1 12.2 12.6 13.4 0.31", "31 (4 O) 1.81 1.87 -16.7 -16.9 -17.4 -18.8 0.80", "32 (4 O) 1.84 1.89 15.9 16.1 16.3 17.7 0.92", "33 (4 O) 1.83 1.92 -14.6 -14.6 -15.2 -16.0 0.09", "34 (4 O) 1.81 1.91 22.9 23.0 23.7 25.2 0.54", "35 (4 O) 1.82 1.85 13.9 13.9 14.2 15.4 0.36", "36 (6 O) 1.90 2.13 -15.4 -15.7 -16.1 -16.7 0.42", "37 (4 O) 1.84 1.87 12.2 12.1 12.8 13.6 0.97", "38 (4 O) 1.84 1.90 10.1 10.0 10.5 10.9 0.90", "39 (4 O) 1.82 1.91 -18.8 -18.8 -19.5 -20.4 0.69", "40 (4 O) 1.81 1.91 -22.8 -22.9 -23.9 -25.0 0.30", "41 (5 O) 1.93 1.96 20.7 20.8 21.4 22.8 0.12", "42 (4 O) 1.82 1.88 14.2 14.2 14.7 14.7 0.34", "43 (4 O) 1.83 1.90 -13.2 -13.2 -13.8 -14.8 0.82", "44 (4 O) 1.82 1.88 18.3 18.4 19.2 20.0 0.52", "45 (4 O) 1.83 1.86 6.3 6.3 6.5 7.1 0.72", "46 (4 O) 1.84 1.87 6.3 6.3 6.5 7.3 0.87", "47 (4 O) 1.81 1.86 10.4 10.4 10.7 10.7 0.19", "48 (4 O) 1.81 1.87 17.0 16.9 17.6 18.5 0.34", "49 (5 O) 1.87 1.98 5.9 5.9 6.1 6.2 0.40", "50 (4 O) 1.80 1.89 20.2 20.3 20.9 21.7 0.42", "51 (4 O) 1.80 1.88 -16.4 -16.6 -17.1 -18.3 0.64", "52 (4 O) 1.82 1.87 17.2 17.1 17.9 18.4 0.08", "53 (4 O) 1.83 1.86 -9.7 -9.7 -10.1 -10.4 0.46", "54 (4 O) 1.82 1.87 19.6 19.4 20.2 21.0 0.52", "55 (4 O) 1.83 1.86 11.6 11.7 12.1 12.9 0.82"], "mean_size_of_C_Q_MHz": {"all": {"r²SCAN": 14.9, "LAK": 15.0, "HSE06": 15.5, "semicore r²SCAN": 16.3}, "the 25 with 4 O": {"r²SCAN": 15.0, "LAK": 15.1, "HSE06": 15.6, "semicore r²SCAN": 16.4}}}, "⁶⁷Zn": {"columns": "the atom (and its neighbours), its shortest and longest bonds in Å, C_Q in MHz in r²SCAN, LAK, HSE06 and semicore r²SCAN, and η in r²SCAN", "rows": ["56 (4 O) 1.92 2.03 15.9 16.2 16.1 16.1 0.41", "57 (4 O) 1.86 2.15 30.9 31.4 31.6 31.9 0.72", "58 (4 O) 1.92 2.13 29.1 29.5 29.7 30.7 0.47", "59 (5 O) 1.93 2.30 -26.8 -27.2 -27.7 -26.8 0.61", "60 (5 O) 1.97 2.18 20.4 20.8 20.4 22.6 0.60", "61 (4 O) 1.92 2.02 15.4 15.5 15.7 16.3 0.65", "62 (4 O) 1.90 2.05 24.7 24.9 25.0 26.0 0.06", "63 (4 O) 1.98 2.09 16.7 17.2 17.1 17.1 0.09", "64 (4 O) 1.91 2.02 17.4 17.8 18.2 18.0 0.80", "65 (4 O) 1.82 2.24 -44.9 -45.0 -47.7 -47.0 0.38", "66 (4 O) 1.91 2.07 19.6 20.0 20.0 19.8 0.62", "67 (4 O) 1.93 1.96 -7.6 -7.7 -8.0 -8.7 0.57", "68 (5 O) 1.98 2.18 -21.9 -22.4 -22.6 -22.5 0.89", "69 (4 O) 1.95 2.05 -11.9 -12.1 -12.5 -12.6 0.70"], "mean_size_of_C_Q_MHz": {"all": {"r²SCAN": 21.7, "LAK": 22.0, "HSE06": 22.3, "semicore r²SCAN": 22.6}, "the 11 with 4 O": {"r²SCAN": 21.3, "LAK": 21.6, "HSE06": 22.0, "semicore r²SCAN": 22.2}, "the 3 with 5 O": {"r²SCAN": 23.0, "LAK": 23.5, "HSE06": 23.6, "semicore r²SCAN": 24.0}}}, "¹⁷O": {"columns": "the atom (and its neighbours), its shortest and longest bonds in Å, C_Q in MHz in r²SCAN, LAK, HSE06 and semicore r²SCAN, and η in r²SCAN", "rows": ["70 (InGaZn2) 1.85 2.19 3.01 2.85 3.15 3.01 0.45", "71 (Ga3) 1.87 1.91 5.27 4.90 5.49 5.28 0.17", "72 (In2Ga2) 1.82 2.59 3.41 3.14 3.57 3.41 0.57", "73 (Zn3) 1.82 1.92 5.10 4.68 5.29 5.10 0.16", "74 (InGa2) 1.87 2.22 6.64 6.19 6.89 6.64 0.14", "75 (InGa2) 1.85 2.11 5.15 4.83 5.37 5.16 0.24", "76 (InGa2Zn) 1.84 2.24 -3.05 -2.82 -3.26 -3.05 0.63", "77 (InGa2) 1.84 2.18 5.32 4.95 5.56 5.34 0.19", "78 (In3Ga) 1.83 2.49 -2.76 -2.52 -2.89 -2.76 0.94", "79 (Ga2Zn) 1.80 1.96 5.58 5.15 5.78 5.59 0.55", "80 (In2Ga) 1.84 2.09 4.68 4.42 4.83 4.68 0.26", "81 (In3Ga) 1.85 2.42 2.10 -1.99 2.26 2.10 0.97", "82 (In3) 2.05 2.12 -3.21 -2.97 -3.42 -3.19 0.78", "83 (Ga3) 1.87 1.93 5.97 5.56 6.19 5.98 0.51", "84 (In3Zn) 2.12 2.25 2.38 2.27 2.47 2.38 0.83", "85 (In2GaZn) 1.83 2.47 4.13 3.96 4.27 4.12 0.44", "86 (InGaZn2) 1.86 2.16 2.77 2.65 2.89 2.76 0.76", "87 (In3Zn) 2.10 2.19 1.45 1.33 1.60 1.45 0.46", "88 (In2GaZn) 1.87 2.61 -2.76 -2.63 -2.89 -2.77 0.66", "89 (InZn2) 1.94 2.04 4.72 4.41 4.90 4.72 0.58", "90 (In2GaZn) 1.94 2.22 1.29 1.28 1.29 1.29 0.78", "91 (In2Zn2) 1.96 2.24 2.81 2.66 2.95 2.80 0.56", "92 (InGa2) 1.85 2.12 6.32 5.91 6.54 6.32 0.17", "93 (In3Zn) 1.93 2.61 2.25 2.13 2.32 2.24 0.67", "94 (In3Ga) 1.93 2.35 2.76 2.57 2.92 2.76 0.42", "95 (InGa2) 1.81 2.07 5.49 5.04 5.72 5.50 0.41", "96 (Ga2Zn) 1.85 1.94 6.19 5.79 6.38 6.21 0.51", "97 (InGa2) 1.86 2.12 4.53 4.20 4.69 4.54 0.40", "98 (InGaZn2) 1.91 2.15 -3.49 -3.43 -3.62 -3.50 0.83", "99 (InGa2) 1.84 2.24 -4.73 -4.40 -4.88 -4.74 0.59", "100 (In3Ga) 1.97 2.37 -1.19 -1.14 -1.29 -1.19 0.75", "101 (In3) 2.02 2.15 7.11 6.65 7.39 7.11 0.32", "102 (InGa2) 1.84 2.14 6.38 5.98 6.57 6.39 0.27", "103 (InGa2) 1.83 2.29 5.32 5.02 5.50 5.33 0.43", "104 (In2Ga2) 1.87 2.28 2.54 2.49 2.54 2.54 0.54", "105 (Ga3) 1.86 1.98 4.49 4.30 4.59 4.50 0.39", "106 (In2Ga) 1.84 2.15 4.78 4.44 5.01 4.79 0.78", "107 (InGa2) 1.85 2.14 5.21 4.82 5.45 5.23 0.59", "108 (InGaZn) 1.83 2.10 4.15 3.78 4.39 4.15 0.23", "109 (In2Ga) 1.84 2.14 5.17 4.83 5.38 5.16 0.29", "110 (Ga2Zn) 1.81 1.99 5.02 4.67 5.20 5.03 0.22", "111 (In4) 2.09 2.22 1.31 1.17 1.44 1.31 0.63", "112 (Ga2Zn) 1.83 1.94 5.84 5.42 6.05 5.85 0.39", "113 (InGa2) 1.85 2.42 3.40 3.25 3.51 3.41 0.39", "114 (InGaZn) 1.84 2.11 4.71 4.39 4.89 4.70 0.38", "115 (In3Ga) 1.84 2.27 -2.65 -2.53 -2.71 -2.65 0.34", "116 (In2GaZn) 1.87 2.37 1.43 1.34 1.47 1.43 0.37", "117 (In2Ga) 1.81 2.14 4.22 3.83 4.47 4.22 0.91", "118 (In3Ga) 1.97 2.25 1.12 1.06 1.14 1.09 0.72", "119 (In2Zn2) 1.98 2.18 3.11 2.86 3.29 3.08 0.18", "120 (In2Ga) 1.94 2.11 3.08 2.79 3.32 3.08 0.61", "121 (GaZn2) 1.82 1.94 4.65 4.29 4.86 4.65 0.30", "122 (InGa2) 1.83 2.17 5.27 4.89 5.48 5.28 0.25", "123 (InGa2) 1.81 2.23 -4.96 -4.69 -5.09 -4.97 0.86", "124 (In2Ga) 1.83 2.11 6.11 5.68 6.35 6.09 0.34", "125 (In3Ga) 1.86 2.41 -2.96 -2.80 -3.05 -2.95 0.70", "126 (In3Zn) 1.96 2.18 -1.16 -1.10 1.21 -1.16 0.85", "127 (InGa2) 1.83 2.27 4.78 4.32 5.03 4.80 0.42", "128 (In2Zn2) 1.92 2.30 2.60 2.39 2.75 2.59 0.81", "129 (In3Ga) 1.87 2.41 2.42 2.18 2.60 2.41 0.81", "130 (InGa2) 1.86 2.17 5.60 5.21 5.86 5.62 0.14", "131 (InGaZn) 1.87 2.15 4.98 4.63 5.19 4.97 0.30", "132 (GaZn2) 1.86 2.02 -2.60 -2.42 -2.75 -2.62 0.48", "133 (In3) 2.04 2.14 5.04 4.57 5.37 5.03 0.46", "134 (In2Ga) 1.90 2.14 6.17 5.74 6.43 6.17 0.36", "135 (InGa2) 1.88 2.16 4.86 4.41 5.13 4.88 0.13", "136 (InGa2) 1.83 2.16 5.38 4.91 5.64 5.39 0.56", "137 (In2GaZn) 1.84 2.44 -3.13 -3.06 3.19 -3.12 0.97", "138 (InGaZn) 1.80 2.08 5.08 4.80 5.23 5.09 0.59", "139 (InGaZn) 1.83 2.11 3.26 3.05 3.37 3.26 0.82", "140 (In2GaZn) 1.81 2.51 2.50 2.41 -2.61 -2.50 0.98", "141 (In3Zn) 2.05 2.18 -2.21 -2.08 -2.34 -2.18 0.07", "142 (InGaZn) 1.83 2.13 5.99 5.52 6.23 6.00 0.42", "143 (In2Ga) 1.95 2.13 3.09 2.88 3.27 3.08 0.65", "144 (In2Ga) 1.81 2.20 6.40 6.05 6.63 6.41 0.60", "145 (In2Zn2) 1.94 2.15 -2.69 -2.58 -2.81 -2.67 0.77", "146 (In2Zn2) 2.02 2.19 1.39 1.17 1.55 1.39 0.66", "147 (In2Ga2) 1.88 2.54 4.19 4.02 4.34 4.20 0.59", "148 (In2GaZn) 1.86 2.50 5.83 5.39 6.10 5.84 0.51", "149 (InGaZn2) 1.80 2.31 -3.41 -3.22 -3.54 -3.41 0.39", "150 (In2Ga) 1.84 2.23 3.09 2.85 3.23 3.10 0.73", "151 (Ga2Zn) 1.84 1.95 5.13 4.74 5.37 5.14 0.51", "152 (In3) 2.13 2.29 4.05 3.75 4.23 4.05 0.57", "153 (In3) 2.07 2.11 3.59 3.39 3.63 3.56 0.59", "154 (InGa2) 1.84 2.22 5.48 4.98 5.77 5.50 0.17", "155 (InGa2Zn) 1.90 2.13 2.13 2.09 2.19 2.13 0.55", "156 (GaZn2) 1.84 1.92 4.67 4.36 4.82 4.66 0.62", "157 (In2Ga) 1.86 2.19 -4.13 -3.83 -4.30 -4.12 0.90", "158 (In2Ga) 1.87 2.15 4.91 4.53 5.19 4.92 0.50", "159 (InGaZn) 1.82 2.09 6.09 5.65 6.31 6.08 0.72", "160 (InGa2) 1.82 2.13 5.26 4.97 5.44 5.27 0.16", "161 (InGaZn) 1.89 2.05 4.23 4.01 4.37 4.23 0.44", "162 (InGaZn) 1.86 2.19 5.93 5.60 6.12 5.94 0.44", "163 (In4) 2.18 2.27 -1.12 -0.97 -1.25 -1.10 0.76", "164 (InGaZn) 1.83 2.18 -3.01 -2.78 -3.21 -3.03 0.90", "165 (InGa2Zn) 1.86 2.57 3.96 3.78 4.06 3.97 0.44", "166 (In2Ga) 1.94 2.20 4.53 4.26 4.67 4.53 0.87", "167 (InGa2) 1.85 2.05 4.72 4.37 4.96 4.73 0.23"], "mean_size_of_C_Q_MHz": {"all": {"r²SCAN": 4.04, "LAK": 3.77, "HSE06": 4.21, "semicore r²SCAN": 4.05}, "the 61 with 3 metals": {"r²SCAN": 4.93, "LAK": 4.58, "HSE06": 5.13, "semicore r²SCAN": 4.94}, "the 37 with 4 metals": {"r²SCAN": 2.58, "LAK": 2.43, "HSE06": 2.7, "semicore r²SCAN": 2.58}}}, "run_times": ["r²SCAN ground state, with core levels and field gradients, in VASP (168 atoms): 729 s on 16 vCPUs (AMD EPYC).", "LAK ground state, with core levels and field gradients, in VASP (168 atoms): 610 s on 16 vCPUs (AMD EPYC).", "HSE06 ground state, with core levels and field gradients, in VASP (168 atoms): 2,737 s on 16 vCPUs (Intel Xeon).", "semicore r²SCAN ground state, with core levels and field gradients, in VASP (168 atoms): 1,302 s on 16 vCPUs (AMD EPYC)."]}